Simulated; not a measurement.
{"formula": "Nb3Si", "space_group": "Pm-3n", "property": "vacancy", "of": {"defect": "Nb vacancy", "charge": 0}, "method": {"name": "r²SCAN supercell, relaxed in a fixed cell", "program": "dft", "known_error": "In 25 pure metals the vacancy's energy was 0.3 eV from the measured one on average and up to 1.1 eV off; no alloy or metallic compound was checked, and of magnetic compounds only two oxides, whose O vacancies were 0.3 and 0.9 eV too high."}, "notes": ["It is in a supercell of 64 atoms that repeats every 10.2 Å.", "The remaining notes are on the crystal's structure and ground state.", "A real form can lie above another if it is made at high pressure or temperature. DFT can also misrank two forms, as r²SCAN puts rutile above anatase, and hcp Co above bcc."], "caution": "Some of these results are doubtful; see the notes after them.", "values": {"formation_energy_with_its_atom_put_in_its_element_eV": 1.95, "the_same_with_no_atom_moved_eV": 2.35, "element_as": "bcc Nb (space group Im-3m)", "change_of_net_moment_muB": 0.0}, "structure": {"cell": {"a": 5.098}, "sites": [["Nb", "6c", 0.25, 0, 0.5], ["Si", "2a", 0, 0, 0]], "relaxed_in": "r²SCAN", "starting_structure": "a calculated one from the Materials Project"}, "ground_state": {"method": "r²SCAN", "program": "dft", "energy_above_hull_meV_per_atom": 84, "magnetic_order": "none"}, "notes_on_the_results": {"notes": ["Relaxing moves the nearest atoms: 2 Nb by 0.23 Å inwards; 4 Si by 0.10 Å outwards.", "A learned potential (PET-OMat) gave DFT its first guess, and found no other low minimum by pushing the atoms around this vacancy.", "The crystal lies above a mixture that has elemental Nb, so Nb's chemical potential in it may be above the element's, which would raise the energy by as much.", "The remaining notes are on the crystal's structure and ground state.", "Another structure of this formula, a measured one (COD 2106741) in space group P4_2/n, lies 74 meV per atom below the crystal."]}, "run_times": {"this_property": ["The learned potential PET-OMat, relaxations of a supercell with a vacancy (63 atoms, 1 defect position): 28 s on 16 vCPUs (AMD EPYC).", "r²SCAN relaxation in a fixed cell, 2 runs (3×3×3 k-mesh, 5 steps): 43 s (63 atoms) and 44 s (64 atoms) on 16 vCPUs (AMD EPYC).", "r²SCAN single point, 4 runs (63 atoms): from 30 s (3×3×3 k-mesh) to 91 s (128 k-points) on 16 vCPUs (AMD EPYC), summing to 3.9 min.", "r²SCAN single point, 2 runs (8 atoms): 6 s (6×6×6 k-mesh) and 10 s (1,024 k-points) on 4 vCPUs (AMD EPYC).", "Together these used 95 vCPU-minutes.", "Its runs, timed or not, include those on the perfect crystal, but not any shared ones behind its element's energy."]}}